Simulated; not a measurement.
{"formula": "SnS2", "space_group": "R-3m", "property": "point defect", "of": {"defect": "O on S's site", "site": ["S", "6c", 0, 0, 0.1385]}, "method": {"name": "HSE06 supercell at one k-point, with the atoms held where r²SCAN+rVV10 left them after a search in PBEsol, and corrected for its size", "program": "VASP 6.6.1, with our DFT code for the band gap and the permittivities, and pydefect 0.10.1 for the correction", "known_error": "This sort of defect wasn't checked systematically, but donors' levels deeper than 0.1 eV were 0.3 eV from measured ones on average, and anion vacancies' 0.5 eV; it binds localised holes less deeply than our study in r²SCAN, by up to 2 eV in the widest gaps."}, "notes": ["Charges from +2 to −2 were calculated, in a supercell of 63 atoms whose images lie 9.7 Å apart. There, at one mean-value k-point, away from Γ, VASP relaxed 19 defect structures with PBEsol, and then, with r²SCAN+rVV10, the best at each charge that the defect held. A relaxation stops, often at its first step in the second functional, once it is predicted to gain under 4 meV more in the first or 8 meV in the second, and that gain is counted. One that runs out of steps may have up to 50 meV left. The size correction (after Kumagai and Oba) uses a static permittivity of 5.6 to 16.9 by axis. Of three sites it is on the one that is lowest at a charge of 0, by 0.01 and 0.01 eV in PBEsol. Its other charges were started only there, and on another site its levels may differ.", "VASP then ran HSE06 on three of the defect's structures and on the perfect cell, with the atoms held. Those are the states that were stable in r²SCAN or might become so, and the hybrid hasn't tested any other charge. The valence-band top is the perfect cell's highest level, moved by r²SCAN's step from its k-point to the true top, and the gap of 2.3 eV is HSE06's by our DFT code. These values leave out spin–orbit coupling, which hardly changes the ground state's gap.", "The remaining notes are on the crystal's structure and ground state.", "The gap in r²SCAN+rVV10 is typically 20 to 30% too narrow, by our tests."], "caution": "Some of these results are doubtful; see the notes after them.", "values": {"host_band_gap_eV": 2.27, "stable_charges": [2, 0], "further_charges_may_be_stable": true, "transition_levels": [{"charges": "+2/0", "above_valence_band_eV": 0.04, "below_conduction_band_eV": 2.22}]}, "structure": {"cell": {"a": 3.661, "c": 53.699}, "sites": [["Sn", "3a", 0, 0, 0], ["Sn", "6c", 0, 0, 0.4445], ["S", "6c", 0, 0, 0.1385], ["S", "6c", 0, 0, 0.2494], ["S", "6c", 0, 0, 0.3606]], "relaxed_in": "r²SCAN+rVV10", "starting_structure": "a calculated one from the Materials Cloud three-dimensional crystals database, as copied in the data set Massive Atomic Diversity"}, "ground_state": {"method": "r²SCAN+rVV10", "program": "our DFT code", "energy_above_hull_meV_per_atom": 0, "magnetic_order": "none"}, "notes_on_the_results": {"notes": ["As the Fermi level rises through the gap, the defect's charge goes from +2 to 0. (+2/0) lies 0.04 eV above the valence-band top and 2.22 eV below the conduction-band bottom. It takes more than one electron at once, but there the charge +1 lies 0.03 eV higher, so near that a negative U isn't shown. No negative state was found to be stable in the gap.", "Counting from the valence-band top, the study from r²SCAN+rVV10's energies, in the same gap, has (+1/0) at 0.02 eV. That study's energy at a charge of +1 isn't plain r²SCAN's, whose self-interaction tends to spread a carrier. The trapped hole's energy is taken from its orbital, as calculated in the same structure without that carrier.", "At a charge of 0, it has 3 Sn at 2.17 Å, where S had 3 Sn at 2.57 Å, and lies 0.7 Å off the site. At a charge of +2, it has 1 S at 1.74 Å and 2 Sn at 2.15 Å, where S had 3 Sn at 2.57 Å (of which 1 Sn is now 3.53 Å away), and lies 2.3 Å off the site.", "That near the valence-band top, and at so high a charge, (+2/0) may not lie in the gap at all, given the error of the correction for the cell's size.", "At a charge of +2 it has moved so far that it is really an interstitial beside a vacancy. An electron that might trap itself beside it wasn't sought. Only the nearest neighbours are listed, so longer bonds may be left out."]}, "run_times": {"this_property": ["Our DFT code, r²SCAN single point, 2 runs (9 atoms): 4 s (49 k-points) and 8 s (200 k-points) on 4 vCPUs (AMD EPYC).", "Our DFT code, r²SCAN single point with band energies, 3 runs (9 atoms): from 6 s (49 k-points, bands at 28 k-points) to 8 s (49 k-points, bands at 39 k-points) on 4 vCPUs (AMD EPYC), summing to 21 s.", "Our DFT code, HSE06 single point with band energies (9 atoms, 49 k-points, bands at 2 k-points): 26 s on 16 vCPUs (AMD EPYC).", "Our DFT code, r²SCAN DFPT Γ-point phonons, permittivity and Born charges with their ground state (9 atoms, 100 k-points, further k-points of its own for the field's response): 23 s on 16 vCPUs (AMD EPYC).", "pydefect, finite-size charge corrections, 24 runs: 2 to 9 s each on 4 vCPUs, summing to 1.7 min.", "Its runs, timed or not, include those on the perfect crystal, and the semilocal search for the defect's structures."]}}